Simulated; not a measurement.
{"material": "amorphous Si₆₄Al₂₇Ti₉ oxide", "nominal_atomic_percent": {"Al": 9.42, "O": 65.1, "Si": 22.34, "Ti": 3.14}, "how_its_cells_were_made": "The learned potential PET-MAD-S 1.6 cooled 6 melts of about 102 atoms (starting temperature 4100 to 4400 K) at 90 to 97 K/ps, with its pressure corrected to DFT's, to 45% of their starting temperature, and then to 300 K in a few ps. VASP, in r²SCAN+rVV10 without spin, then relaxed each glass's atoms and volume at 0 K. Springs kept the hot anions from pairing. So fast a quench leaves more disorder than a real glass has, and the composition may really crystallise or unmix.", "cell": "Number 5 of 6. One cell's values scatter about the glass's.", "atoms_in_the_cell": {"Al": 10, "O": 65, "Si": 22, "Ti": 3}, "structure": {"method": "A learned potential's quench, last relaxed in r²SCAN+rVV10 by our DFT code.", "cubic_cell_side_angstrom": 11.444, "positions_angstrom": {"Al": [[3.88, 9.93, 2.61], [9.01, 8.36, 3.1], [8.78, 10.87, 11.21], [0.35, 4.97, 6.37], [1.93, 4.9, 2.54], [8.22, 1.81, 9.29], [9.16, 3.04, 5.17], [4.08, 2.48, 6.39], [1.01, 4.73, 9.58], [6.91, 9.65, 4.83]], "O": [[0.5, 10.6, 2.67], [1.35, 7.81, 3.37], [6.0, 3.48, 6.33], [2.91, 10.86, 3.69], [10.73, 10.56, 7.33], [3.18, 9.88, 1.06], [10.47, 8.47, 2.05], [5.92, 5.07, 8.69], [2.78, 5.01, 1.1], [2.93, 5.78, 3.86], [11.02, 2.33, 0.07], [7.04, 7.33, 8.09], [8.14, 10.59, 5.66], [7.1, 8.03, 5.4], [8.99, 6.57, 2.96], [8.22, 1.78, 5.79], [7.36, 5.62, 6.18], [6.2, 7.94, 1.29], [6.33, 0.4, 7.12], [9.23, 7.27, 6.81], [11.2, 5.04, 8.22], [0.85, 3.7, 5.31], [0.75, 9.43, 0.24], [2.86, 9.46, 9.97], [10.32, 2.74, 3.94], [9.4, 10.09, 9.72], [0.97, 2.99, 9.34], [1.09, 1.26, 4.23], [6.76, 5.43, 1.51], [5.51, 10.4, 2.31], [6.96, 2.74, 8.69], [9.75, 4.0, 6.58], [1.78, 5.75, 6.99], [8.37, 1.03, 10.75], [11.04, 0.7, 9.35], [0.19, 8.27, 6.7], [2.43, 7.47, 0.22], [3.92, 0.81, 6.22], [0.29, 5.61, 2.33], [9.75, 2.95, 9.14], [8.55, 5.24, 8.78], [5.51, 5.01, 4.24], [3.3, 7.76, 8.06], [0.82, 10.36, 5.23], [1.08, 3.34, 2.63], [8.74, 0.57, 8.01], [11.1, 6.22, 5.18], [2.51, 5.48, 9.94], [3.98, 8.24, 3.22], [7.58, 9.31, 3.11], [4.21, 5.91, 6.23], [7.16, 6.53, 10.61], [4.43, 10.17, 7.84], [10.06, 8.37, 4.51], [5.36, 10.21, 5.3], [3.53, 3.51, 5.12], [4.29, 3.04, 8.02], [4.72, 6.2, 11.33], [2.7, 7.83, 5.56], [7.48, 9.99, 0.47], [0.02, 4.88, 11.1], [10.02, 10.8, 0.96], [9.34, 4.19, 1.49], [1.86, 10.02, 7.66], [7.89, 4.02, 4.26]], "Si": [[0.6, 9.85, 6.72], [4.03, 5.0, 4.91], [0.48, 2.73, 4.08], [4.96, 11.08, 6.59], [10.02, 11.08, 8.66], [3.1, 6.03, 11.33], [2.33, 9.07, 0.01], [2.83, 7.56, 4.0], [5.79, 3.59, 8.06], [3.14, 9.36, 8.4], [7.84, 0.44, 6.55], [7.63, 7.16, 6.6], [6.62, 9.48, 1.67], [7.15, 6.05, 9.08], [6.16, 6.56, 0.46], [10.46, 7.59, 5.87], [6.67, 4.53, 5.26], [9.72, 4.34, 8.17], [11.21, 9.9, 1.43], [11.16, 2.2, 9.89], [1.38, 11.14, 3.93], [2.96, 6.81, 6.82]], "Ti": [[8.18, 5.02, 2.51], [11.1, 3.88, 1.02], [11.22, 7.04, 3.23]]}}, "density": {"method": "The volume that VASP's r²SCAN+rVV10 gave after the learned potential's quench.", "known_error": "It was 4% from the measured density (root mean square) in 45 oxide glasses and dense films.", "g_per_cm3": 2.29}, "thermal_conductivity": {"method": "Calculated by the harmonic theory of Allen and Feldman, in r²SCAN+rVV10 without spin, by our plane-wave PAW DFT code. That relaxed the cell's atoms again at its volume, to 0.003 eV/Å, and found its force constants by perturbation theory, at 500 eV and Γ. They were interpolated to 4×4×4 wavevectors, with the long-ranged forces of the Born charges. A mode's diffusivity sums its couplings to the others by the heat flux, and we gave that sum's delta function a Gaussian's standard deviation of 1.4 meV, which is four spacings of the lower half of the modes. The modes have Bose–Einstein statistics, and the structure is frozen at every temperature. Anharmonicity, the long free paths of sound waves, any electrons' heat and a film's interfaces are left out.", "known_error": "It usually reads low, and it failed its check on films. For about 55 bulk oxide glasses at room temperature, it gave a median 0.8 of the measured value, and 0.65 to 1.1 for eight in ten. About a quarter of those were measured as diffusivities, which we multiplied by our own heat capacities. For 19 oxide and nitride films the median was 0.8 too, but that range was 0.5 to 1.6, and it predicted the changes between one laboratory's films no better than assuming none. In–Zn and In–Ga–Zn oxides read 0.45 to 0.75, and no oxide of Hf or Zr could be checked. Other temperatures are nearly unchecked, and the cold values can be much lower still, as Si₃N₄'s was at 100 K.", "cautions": ["Some of these results are doubtful; see the notes after them."], "at_300_k_w_per_m_k": 0.891, "along_x_y_and_z_at_300_k_w_per_m_k": [0.898, 0.883, 0.892], "by_temperature_w_per_m_k": {"100 K": 0.46, "150 K": 0.629, "200 K": 0.745, "250 K": 0.829, "300 K": 0.891, "400 K": 0.976, "500 K": 1.03, "600 K": 1.06}, "notes_on_the_results": {"cautions": ["In this cell, some interpolated modes away from Γ are imaginary, and are left out."]}}, "dielectric_response": {"method": "Perturbation theory in r²SCAN+rVV10 by our DFT code, on a shifted 2×2×2 mesh, with the ions' part from the harmonic modes at Γ. One soft mode can dominate that part in a cell.", "known_error": "These weren't themselves checked against measurements. In 356 oxide cells both constants were a median 2% above those of a method in VASP, whose static constant erred by about 25% against measured oxides. That one was 1.6 to 1.8 times too high for five of nine films with much La or Zr, and only 0.4 to 0.6 of the four highest measured constants, those of Nb₂O₅, SrTa₂O₆, LaLuO₃ and a bismuth borate.", "electronic_dielectric_constant": 2.32, "static_dielectric_constant": 5.85, "mean_born_charges_e": {"Al": 2.65, "O": -1.66, "Si": 3.19, "Ti": 3.72}}, "run_times": ["r²SCAN+rVV10 relaxation, perturbation theory with a field and Allen–Feldman sums in our DFT code (100 atoms): 486 s on 16 vCPUs (AMD EPYC)."]}